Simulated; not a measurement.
{"formula": "Ti2Nb6Mo", "space_group": "P-1", "property": "optical response and colour of a metal", "method": {"name": "r²SCAN", "program": "dft", "known_error": "In our tests on 21 metals, its reflectance near 633 nm missed the measured one by 4 percentage points in the median, but by 19 to 28 in copper, TiN and AuAl₂, and in an earlier test by 38 in VN."}, "notes": ["The spectrum is that of independent particles, without local fields or spin–orbit coupling. The free electrons' damping isn't calculated, but taken as 0.1 eV. The transitions between bands are smeared by 0.1 eV, and their lifetimes, which would smooth peaks and dips, are left out.", "A reflectance is a flat surface's at normal incidence, and the colour is that of its mirror reflection in daylight. They and ε are means over polarisations. The film is free-standing and has that mean ε, and the sunlight is AM1.5G. The sphere is far smaller than the wavelength, and a value for a range is a mean over photon energy.", "The lowest plasmon is taken as the first energy at which ε₁ rises through zero with an ε₂ under 2, or under 5 if that zero is sharp. The strongest peak of energy loss can lie far higher. Over 8 eV ε₁ often grazes zero, so the plasmon can be many eV wide, and another zero could have counted. Its energy hasn't been tested against measurement."], "values": {"unscreened_plasma_energy_of_free_electrons_eV": 4.97, "least_unscreened_plasma_energy_over_polarisations_eV": 4.64, "polarisation_of_plasmon_and_onset": "in the direction in which the crystal conducts best", "lowest_plasmon_eV": 10.51, "interband_onset_eV": null, "reflectance_percent": {"450 nm": 54, "550 nm": 55, "633 nm": 58, "650 nm": 60}, "permittivity_at_633_nm": {"ε1": -4.8, "ε2": 18}, "interband_ε2": {"0.5 eV": 183, "0.75 eV": 81, "1 eV": 40, "1.25 eV": 25, "1.5 eV": 19, "2 eV": 18, "3 eV": 17, "5 eV": 15}, "plasmonic_quality_−ε1/ε2_at_633_nm": 0.26, "colour_CIELAB": {"L*": 79, "a*": 1, "b*": 1, "C*": 2}, "sunlight_absorbed_by_an_opaque_piece_percent": 31, "daylight_through_a_10_nm_film_percent": 22, "width_of_hyperbolic_range_eV": 0.0, "absorption_of_a_small_sphere_in_water_um2_per_um3": {"400 to 700 nm": 14, "700 to 1350 nm": 3.7}, "mean_interband_ε2_from_800_to_2500_nm": 58}, "structure": {"cell": {"a": 2.828, "b": 7.027, "c": 8.149, "alpha": 101.11, "beta": 91.05, "gamma": 97.4}, "sites": [["Ti", "2i", 0.13, 0.3313, 0.5551], ["Nb", "2i", 0.2196, 0.6695, 0.112], ["Nb", "2i", 0.3596, 0.9995, 0.6666], ["Nb", "2i", 0.4246, 0.3262, 0.2199], ["Mo", "1a", 0, 0, 0]], "relaxed_in": "r²SCAN", "starting_structure": "a calculated one from the Alexandria database"}, "ground_state": {"method": "r²SCAN", "program": "dft", "energy_above_hull_meV_per_atom": 37, "magnetic_order": "none"}, "notes_on_the_results": {"notes": ["The free electrons' plasma energy is 4.97 eV (5.3 at 30° from a, 5.0 at 27° from b and 4.6 at 8° from c). The plasmon is given for light polarised in the direction in which the crystal conducts best. That polarisation's ε₁ first rises through zero at 3.39 eV, but with an ε₂ of 17 that is too damped to count as a plasmon. The lowest zero that is sharp, or has little loss, is the plasmon at 10.51 eV.", "Up to 8 eV, the mean ε₂ of the transitions between bands has a local peak of 21 at 4.4 eV. For light polarised in the direction in which the crystal conducts best, the ε₂ of the transitions between bands is already over 1 at 0.3 eV, the lowest energy that is looked at, so no onset is given. A clear window, in which it stays under 1 just above the plasmon, is looked for only where the plasmon lies under 5 eV.", "At 633 nm, depending on the polarisation, the reflectance runs from 56 to 60%, a contrast of 4 points.", "The absorption of a small sphere of it in water has no strong, clear peak between 0.5 and 5 eV, but rises to 29 μm² per μm³ by 5 eV. The sphere's plasmon needs ε₁ near −3.5 and a small ε₂.", "From 3.18 eV to 3.49 eV, ε₁ is negative for one polarisation and positive for another, and that is the widest of several such stretches. But to count as hyperbolic it has to be larger in size than ε₂ in both, and no such range is 0.05 eV wide. Within that stretch it comes nearest at 3.32 eV, where ε is −0.54 + 16i at 32° from b and 0.48 + 16i at 36° from c."]}, "run_times": {"this_property": ["r²SCAN single point with independent-particle optics (9 atoms, 400 k-points, 200-point k-mesh for the optics, 153 bands, k·p interpolation between the k-points): 60 s on 16 vCPUs (AMD EPYC)."]}}